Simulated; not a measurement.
{"formula": "Ca2BiInO6", "space_group": "R-3", "property": "lattice thermal conductivity", "of": {"temperature_K": 300}, "method": {"name": "the phonons' Boltzmann equation with three-phonon, four-phonon and isotope scattering, and wave-like tunnelling between branches, on forces from r²SCAN", "program": "The DFT code, phono3py 4.13 and FourPhonon 1.3, with our own scripts for the force constants", "known_error": "In our tests near 300 K, some in PBEsol, crystals that were too anharmonic for this method or had imaginary modes came out at 0.3 to 4 times the measured value."}, "notes": ["The crystal is taken as perfectly ordered, and any mixing of its elements on one kind of site, as in a solid solution, would usually lower the conductivity, and greatly if their masses differ widely.", "Wavevectors q are in the reciprocal axes of the conventional cell.", "The vibrations are calculated without spin–orbit coupling, which can shift them with such heavy atoms.", "The remaining notes are on the crystal's structure and ground state.", "The gap of an oxide of Zn, Cd, In or tetravalent Sn in r²SCAN is often half the real one."], "caution": "Some of these results are doubtful; see the notes after them.", "structure": {"cell": {"a": 5.766, "c": 14.188}, "sites": [["Ca", "6c", 0, 0, 0.2281], ["Bi", "3a", 0, 0, 0], ["In", "3b", 0, 0, 0.5], ["O", "18f", 0.0183, 0.4055, 0.7549]], "relaxed_in": "r²SCAN", "starting_structure": "a calculated one, made by putting other elements into a structure from the Materials Project or the Crystallography Open Database and relaxing it with the learned potential PET-OMat"}, "values": {"conductivity_W_per_m_K": null}, "ground_state": {"method": "r²SCAN", "program": "dft", "energy_above_hull_meV_per_atom": 43, "magnetic_order": "none"}, "notes_on_the_results": {"notes": ["The conductivity isn't settled, since at 300 K the calculated widths of its phonons are on average 9.9% of their frequencies, and we trust this perturbation theory only up to 8%. The fitted force constants give no imaginary phonon.", "The solution itself came to 2.04 W/(m K), as a mean over directions. That and the figures below may be far off, and count as no values. In our tests, crystals that were too anharmonic mostly came out at 0.4 to 0.9 times their measured conductivities, but CuI at 4 times. The force constants were fitted to the forces in 142 randomly displaced supercells, with Born charges found by perturbation theory with r²SCAN.", "By direction, the solution came to 2.24 W/(m K) in the plane of a and b, and 1.65 along c.", "The heat capacity is 2.49 MJ/(m³ K). In displacements as large as classical thermal motion's, the cubic forces are 17% of the harmonic ones. The strongest bonds set that figure, which says little of a loosely held atom. Over all the modes, most of which carry little heat, the phonons' widths are on average 9.9% of their frequencies. Four-phonon collisions make 14% of the scattering of those that carry the heat.", "Half of the heat is carried by phonons below 61 cm⁻¹, and nine tenths below 410, in a spectrum that reaches 665. Half is carried by free paths of over 8.0 nm, in modes that hold 0.64% of the heat capacity. Half is carried by phonons that are faster than 2.9 km/s, and half by those that live longer than 2.5 ps. These medians follow whichever modes still carry the heat, so more scattering can raise them.", "By frequency, in steps of 50 cm⁻¹ from zero, the shares of the heat are 41, 25, 7, 6, 5, 4, 1, 1, 4 and 3%, with 4% above 500. By branch, counted from the lowest at each wavevector, the first 6 carry 10, 32, 23, 1, 1 and 2%, and the other 24 together 30%.", "These are the 8 modes with the largest shares of the heat on this mesh of 1,215 wavevectors, each with its number of equivalent wavevectors, its frequency, speed and lifetime, and their joint share: branch 3 at q = (1/9, 0, 0), ×6, 46 cm⁻¹, 6.0 km/s, 12 ps, 9.8%; branch 2 at q = (1/9, 0, 0), ×6, 24 cm⁻¹, 3.2 km/s, 35 ps, 7.7%; branch 3 at q = (0, 1/9, 1/5), ×6, 52 cm⁻¹, 5.8 km/s, 6.3 ps, 3.7%; branch 2 at q = (1/9, 0, 1/5), ×6, 28 cm⁻¹, 3.2 km/s, 20 ps, 3.6%; branch 1 at q = (1/9, 0, 0), ×6, 23 cm⁻¹, 2.9 km/s, 11 ps, 2.0%; branch 2 at q = (0, 1/9, 1/5), ×6, 27 cm⁻¹, 3.0 km/s, 13 ps, 1.9%; branch 3 at q = (1/9, 1/9, 0), ×6, 78 cm⁻¹, 5.6 km/s, 4.2 ps, 1.9%; branch 3 at q = (1/9, 0, 1/5), ×6, 50 cm⁻¹, 5.5 km/s, 3.5 ps, 1.8%. The modes nearest Γ also stand for the longer waves that the mesh misses, so their shares, and those of the lowest frequencies, depend on the mesh.", "It would be 12% higher without four-phonon scattering, the same with one isotope of each element, and 1% lower by relaxation times, which treat every collision as resisting the flow. Tunnelling between modes gives 31% of it, or 0.63 W/(m K), which is left out of the shares of the heat above. Our own correction for the longest sound waves, which phono3py's mesh samples poorly, gives 10% of the conductivity. In grains of 100 nm, whose walls scatter every phonon, it is 1.76 W/(m K), or 86% as much. That includes 0.63 W/(m K) of tunnelling, which was calculated again with the walls' scattering added to the modes' widths. Of the heat in those grains, tunnelling aside, half is carried below 79 cm⁻¹ and nine tenths below 432, and the lowest three branches carry 57%. With tunnelling, the conductivity within such a grain is 1.89 W/(m K) along a, 1.89 along b and 1.50 along c. Tunnelling isn't calculated again for the mean values without four-phonon scattering and with one isotope of each element, but is held at 0.63 W/(m K).", "By the fitted force constants, the lowest optical mode at Γ is 108 cm⁻¹, moving the atoms mostly along c, with 61% of its kinetic energy on Ca and 37% on O; and the lowest mode of the waves that double the cell, at q = (0, 1/2, 1), is 53 cm⁻¹, with 41% of its kinetic energy on Bi, 35% on Ca and 19% on O. A mode can be low because its atoms are heavy, so these shares needn't show which atom is held most loosely.", "At 300 K its phonons are strongly damped. Heat then also shifts their frequencies, which is left out, and can change the value by a third or more.", "A separate calculation of its harmonic spectrum, by frozen waves, found no imaginary mode at its own wavevectors.", "The remaining notes are on the crystal's structure and ground state.", "The crystal lies 43 meV per atom above another structure of this formula, one from Alexandria in space group P2_1/c."]}, "run_times": {"this_property": ["Drawing of randomly displaced supercells: 1 s on 4 vCPUs (AMD EPYC).", "r²SCAN single point, 68 runs: from 6 s (50 atoms, 9 k-points) to 14 s (50 atoms, 12 k-points) on 16 vCPUs (AMD EPYC), summing to 10 min.", "r²SCAN single point, 78 runs: from 11 s (30 atoms, 12 k-points) to 27 s (40 atoms, 12 k-points) on 4 vCPUs (AMD EPYC), summing to 23 min.", "r²SCAN DFPT permittivity and Born charges with their ground state (10 atoms, 5×5×5 k-mesh, further k-points of its own for the field's response): 30 s on 16 vCPUs (AMD EPYC).", "phono3py and FourPhonon, phonon Boltzmann transport with three-phonon scattering and randomly sampled four-phonon processes, after a fit of force constants to given forces (10 atoms, 1,215 three-phonon q-points): 4.8 min on 16 vCPUs (AMD EPYC).", "Together these used 5.6 vCPU-hours."]}}